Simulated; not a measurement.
{"pair": "Ti–Rh", "atomic_numbers": [22, 45], "series": ["Short-range repulsion between Ti and another atom", "Short-range repulsion between Rh and another atom"], "about": "The energy of two neutral atoms as they're pushed together, over that of the separate atoms in the same method. It sets how an ion scatters and slows in plasma etching, sputtering and implantation. Each value is that of the lowest electronic state found with the nuclei at rest. A real collision can be too fast to stay in that state, and can eject electrons, and in a solid the neighbours change the last few eV.", "method": "All-electron calculations in PySCF, spin-unrestricted, with scalar relativity (spin-free X2C), Gaussian nuclei, density fitting and no spin–orbit coupling. The basis is Dyall's uncontracted all-electron triple-zeta one, to which we added even-tempered diffuse functions, and d and f functions in its gaps. It has no counterpoise correction. Of the functionals, r²SCAN is the main one, and only ωB97M-V has a term for dispersion.", "search": "At each distance r²SCAN searched the spins and the numbers of filled σ, π, δ and φ orbitals, in the like double-zeta basis, with real orbitals and the symmetry C2v. It moved one electron at a time, tried the neighbouring distances' configurations and orbitals, and tried opposite spins on the two atoms. The other methods ranked up to twelve of its configurations within 2 eV of its lowest, in that basis. Its own lowest few and each of theirs were then run in the triple-zeta basis, where each method gives its lowest. They all start from r²SCAN's orbitals, so they can miss a state that it puts higher or lacks, as where Hartree–Fock would part the two spins further, or slide into another of the same symmetry. No solution's stability was tested, so one may be a saddle point, and too high. For each free atom, up to eight within 2 eV were run in every method. A d-block atom was also run from every high-spin filling of its s and d orbitals, and of their hybrids. Under about 100 eV, Hartree–Fock then made a like search of its own for the pair, and gives the lower of its two results. MP2 and CCSD(T) weren't run on that search's states.", "correlated_methods": "CCSD(T) is unrestricted MP2 in the triple-zeta basis, plus the difference between CCSD(T) and MP2 in the double-zeta one, without its highest empty orbitals. For the pair it's the lowest over the configurations that are lowest in r²SCAN, ωB97M-V or MP2. A run with an amplitude over 0.6 has broken down, and isn't counted, for the pair or for an atom. CCSD(T) also needs the same Hartree–Fock determinant in both bases. So under 100 eV it isn't given where a jump in the difference between their MP2 correlation energies suggests otherwise, as at about 0.2% of points. MP2 and CCSD(T) correlate the outer 29 of the 67 electrons, and are given only at distances where a gap still lies between those and the rest. In MP2 tests of four heavy pairs that freeze shallow shells, that raised the repulsion by up to 4% at 20 to 110 eV, and by up to 16% at a few eV.", "formulas": "ZBL, Kr–C and Molière aren't calculations of this pair. They're the general screened Coulomb formulas that simulators of sputtering and implantation use, with the last two on Firsov's screening length, as in SDTrimSP's manual (Mutzke et al., report IPP 2019-02).", "numerical_checks": "A sample of 89 pairs was searched again, about twice as widely. Atoms with open d shells are the hardest to search, and there is one such atom in 39 of those pairs, and two in 14. Of the sample's 1845 distances, the second search was over 0.05 eV lower at 5 (at worst by 0.08 eV, for Mg–La at 2.2 Å, or 4% of its energy of 2.11 eV), and the first at 4 (at worst by 0.12 eV, for Br–Zr at 2 Å, or 7.1% of its energy of -1.67 eV). At 24 test geometries of 12 pairs, a much finer grid, exact integrals on the same density, and dropping fewer nearly dependent functions each moved r²SCAN's repulsion by at most 0.004 eV, and at most 0.7%.", "lab_check": "This sort of pair hasn't been checked against measurements, which we have only for pairs of noble gases. Pairs of noble gases missed our check against 26 curves of 14 pairs, which were fitted to the scattering of fast beams between 1954 and 1974, and mostly come from one review (Leonas, Sov. Phys. Usp. 15, 266 (1973)). At the middles of those curves, from 0.4 to 78 eV, r²SCAN's closest approach is off by a mean 5.4% (the mark was 5%, the signed mean is +3.7% and the worst 13%), CCSD(T)'s by 5.4% and the ZBL formula's by 9.7%. In its changes between pairs, of a mean 0.61 Å, r²SCAN is off by 21% (the mark was a third), with the right sign in 219 of the 222 over 0.1 Å.", "doubts": ["CCSD(T) puts the free Ti atom's configuration that is lowest in r²SCAN 0.9 eV over another. So the two methods' curves end in unlike atoms, and r²SCAN's last few eV are less sure, as are the formulas' errors against them.", "Some of these results are doubtful; see the notes after them."], "free_atoms_in_r²SCAN": {"Ti": {"spin": 4, "highest_filled_level_eV": -2.77, "spin_in_other_methods": {"PBE0": 2, "ωB97M-V": 2, "Hartree–Fock": 2, "MP2": 2, "CCSD(T)": 2}}, "Rh": {"spin": 3, "highest_filled_level_eV": -4.94, "spin_in_other_methods": {"LDA": 1, "MP2": 1}}}, "energies_eV": [{"distance_Å": 0.25, "r²SCAN": 10177.3, "LDA": 10153.1, "PBE0": 10171.9, "ωB97M-V": 10177.3, "Hartree–Fock": 10188.3, "ZBL": 10283.3, "Kr–C": 10076.7, "Molière": 10095.6}, {"distance_Å": 0.3, "r²SCAN": 6737.0, "LDA": 6716.2, "PBE0": 6733.2, "ωB97M-V": 6737.4, "Hartree–Fock": 6751.0, "MP2": 6744.1, "CCSD(T)": 6745.9, "ZBL": 6662.3, "Kr–C": 6569.4, "Molière": 6819.4}, {"distance_Å": 0.35, "r²SCAN": 4509.0, "LDA": 4492.4, "PBE0": 4506.3, "ωB97M-V": 4509.4, "Hartree–Fock": 4519.9, "MP2": 4512.6, "CCSD(T)": 4514.7, "ZBL": 4505.8, "Kr–C": 4460.3, "Molière": 4820.5}, {"distance_Å": 0.4, "r²SCAN": 3146.7, "LDA": 3133.1, "PBE0": 3144.9, "ωB97M-V": 3147.2, "Hartree–Fock": 3156.4, "MP2": 3148.9, "CCSD(T)": 3151.1, "ZBL": 3151.3, "Kr–C": 3123.8, "Molière": 3518.0}, {"distance_Å": 0.45, "r²SCAN": 2264.0, "LDA": 2252.0, "PBE0": 2262.6, "ωB97M-V": 2264.8, "Hartree–Fock": 2273.1, "MP2": 2265.9, "CCSD(T)": 2268.1, "ZBL": 2264.3, "Kr–C": 2242.9, "Molière": 2627.2}, {"distance_Å": 0.5, "r²SCAN": 1666.8, "LDA": 1656.2, "PBE0": 1665.3, "ωB97M-V": 1667.5, "Hartree–Fock": 1674.2, "MP2": 1668.8, "CCSD(T)": 1670.4, "ZBL": 1663.2, "Kr–C": 1644.1, "Molière": 1995.5}, {"distance_Å": 0.6, "r²SCAN": 951.6, "LDA": 943.5, "PBE0": 950.8, "ωB97M-V": 952.5, "Hartree–Fock": 958.8, "MP2": 952.7, "CCSD(T)": 954.7, "ZBL": 945.2, "Kr–C": 928.5, "Molière": 1193.4}, {"distance_Å": 0.7, "r²SCAN": 531.0, "LDA": 524.4, "PBE0": 530.0, "ωB97M-V": 531.2, "Hartree–Fock": 536.3, "MP2": 530.2, "CCSD(T)": 532.1, "ZBL": 565.9, "Kr–C": 552.4, "Molière": 737.5}, {"distance_Å": 0.8, "r²SCAN": 298.5, "LDA": 293.4, "PBE0": 298.0, "ωB97M-V": 298.9, "Hartree–Fock": 303.6, "MP2": 297.4, "CCSD(T)": 299.4, "ZBL": 352.2, "Kr–C": 341.6, "Molière": 466.1}, {"distance_Å": 0.9, "r²SCAN": 172.6, "LDA": 168.3, "PBE0": 172.3, "ωB97M-V": 173.1, "Hartree–Fock": 178.0, "MP2": 171.2, "CCSD(T)": 173.4, "ZBL": 225.9, "Kr–C": 217.6, "Molière": 299.4}, {"distance_Å": 1.0, "r²SCAN": 101.5, "LDA": 97.68, "PBE0": 101.4, "ωB97M-V": 102.1, "Hartree–Fock": 107.3, "MP2": 99.8, "CCSD(T)": 102.2, "ZBL": 148.5, "Kr–C": 141.7, "Molière": 194.8}, {"distance_Å": 1.1, "r²SCAN": 59.35, "LDA": 55.79, "PBE0": 59.4, "ωB97M-V": 60.09, "Hartree–Fock": 65.65, "MP2": 57.39, "CCSD(T)": 59.98, "ZBL": 99.72, "Kr–C": 93.91, "Molière": 128.0}, {"distance_Å": 1.2, "r²SCAN": 33.6, "LDA": 30.17, "PBE0": 33.78, "ωB97M-V": 34.43, "Hartree–Fock": 40.23, "MP2": 31.08, "CCSD(T)": 34.09, "ZBL": 68.21, "Kr–C": 63.05, "Molière": 84.85}, {"distance_Å": 1.3, "r²SCAN": 17.66, "LDA": 14.25, "PBE0": 17.99, "ωB97M-V": 18.56, "Hartree–Fock": 24.71, "MP2": 14.6, "CCSD(T)": 17.93, "ZBL": 47.44, "Kr–C": 42.77, "Molière": 56.63}, {"distance_Å": 1.4, "r²SCAN": 7.822, "LDA": 4.522, "PBE0": 8.297, "ωB97M-V": 8.903, "Hartree–Fock": 14.8, "MP2": 5.633, "CCSD(T)": 8.51, "ZBL": 33.5, "Kr–C": 29.26, "Molière": 38.02}, {"distance_Å": 1.5, "r²SCAN": 1.961, "LDA": -1.211, "PBE0": 2.436, "ωB97M-V": 3.078, "Hartree–Fock": 8.925, "MP2": -1.356, "CCSD(T)": 2.288, "ZBL": 24.0, "Kr–C": 20.15, "Molière": 25.66}, {"distance_Å": 1.6, "r²SCAN": -1.422, "LDA": -4.447, "PBE0": -0.928, "ωB97M-V": -0.31, "Hartree–Fock": 5.614, "MP2": -3.318, "CCSD(T)": -1.046, "ZBL": 17.41, "Kr–C": 13.95, "Molière": 17.39}, {"distance_Å": 1.8, "r²SCAN": -4.156, "LDA": -6.929, "PBE0": -3.598, "ωB97M-V": -3.044, "Hartree–Fock": 2.9, "MP2": -4.644, "CCSD(T)": -3.653, "ZBL": 9.493, "Kr–C": 6.782, "Molière": 8.081}], "closest_approach": {"about": "The turning point of a head-on collision with that energy in the centre-of-mass frame, by interpolating each method's energies.", "values": [{"energy_eV": 1, "distance_Å": {"r²SCAN": 1.523, "LDA": 1.455, "PBE0": 1.535, "ωB97M-V": 1.553, "MP2": 1.455, "CCSD(T)": 1.531, "ZBL": 2.66, "Kr–C": 2.348, "Molière": 2.361}, "formulas'_errors_in_%_of_r²SCAN's_distance": {"ZBL": 74.7, "Kr–C": 54.2, "Molière": 55.0}, "of_the_methods_but_Hartree–Fock": {"spread_in_%_of_r²SCAN's_distance": 6.5, "against_ZBL": "all stop the atoms closer together"}}, {"energy_eV": 3, "distance_Å": {"r²SCAN": 1.478, "LDA": 1.422, "PBE0": 1.488, "ωB97M-V": 1.502, "Hartree–Fock": 1.787, "MP2": 1.43, "CCSD(T)": 1.485, "ZBL": 2.219, "Kr–C": 2.031, "Molière": 2.063}, "formulas'_errors_in_%_of_r²SCAN's_distance": {"ZBL": 50.1, "Kr–C": 37.4, "Molière": 39.6}, "of_the_methods_but_Hartree–Fock": {"spread_in_%_of_r²SCAN's_distance": 5.4, "against_ZBL": "all stop the atoms closer together"}}, {"energy_eV": 10, "distance_Å": {"r²SCAN": 1.373, "LDA": 1.338, "PBE0": 1.378, "ωB97M-V": 1.386, "Hartree–Fock": 1.477, "MP2": 1.346, "CCSD(T)": 1.381, "ZBL": 1.782, "Kr–C": 1.692, "Molière": 1.744}, "formulas'_errors_in_%_of_r²SCAN's_distance": {"ZBL": 29.8, "Kr–C": 23.2, "Molière": 27.0}, "of_the_methods_but_Hartree–Fock": {"spread_in_%_of_r²SCAN's_distance": 3.5, "against_ZBL": "all stop the atoms closer together"}}, {"energy_eV": 30, "distance_Å": {"r²SCAN": 1.219, "LDA": 1.201, "PBE0": 1.22, "ωB97M-V": 1.223, "Hartree–Fock": 1.261, "MP2": 1.205, "CCSD(T)": 1.221, "ZBL": 1.433, "Kr–C": 1.393, "Molière": 1.46}, "formulas'_errors_in_%_of_r²SCAN's_distance": {"ZBL": 17.5, "Kr–C": 14.3, "Molière": 19.8}, "of_the_methods_but_Hartree–Fock": {"spread_in_%_of_r²SCAN's_distance": 1.9, "against_ZBL": "all stop the atoms closer together"}}, {"energy_eV": 100, "distance_Å": {"r²SCAN": 1.003, "LDA": 0.996, "PBE0": 1.003, "ωB97M-V": 1.004, "Hartree–Fock": 1.014, "MP2": 1.0, "CCSD(T)": 1.004, "ZBL": 1.099, "Kr–C": 1.085, "Molière": 1.16}, "formulas'_errors_in_%_of_r²SCAN's_distance": {"ZBL": 9.6, "Kr–C": 8.2, "Molière": 15.7}, "of_the_methods_but_Hartree–Fock": {"spread_in_%_of_r²SCAN's_distance": 0.8, "against_ZBL": "all stop the atoms closer together"}}, {"energy_eV": 300, "distance_Å": {"r²SCAN": 0.799, "LDA": 0.796, "PBE0": 0.799, "ωB97M-V": 0.799, "Hartree–Fock": 0.802, "MP2": 0.798, "CCSD(T)": 0.8, "ZBL": 0.835, "Kr–C": 0.828, "Molière": 0.9}, "formulas'_errors_in_%_of_r²SCAN's_distance": {"ZBL": 4.5, "Kr–C": 3.6, "Molière": 12.6}, "of_the_methods_but_Hartree–Fock": {"spread_in_%_of_r²SCAN's_distance": 0.4, "against_ZBL": "all stop the atoms closer together"}}, {"energy_eV": 1000, "distance_Å": {"r²SCAN": 0.591, "LDA": 0.59, "PBE0": 0.591, "ωB97M-V": 0.591, "Hartree–Fock": 0.592, "MP2": 0.591, "CCSD(T)": 0.592, "ZBL": 0.59, "Kr–C": 0.586, "Molière": 0.636}, "formulas'_errors_in_%_of_r²SCAN's_distance": {"ZBL": -0.3, "Kr–C": -0.8, "Molière": 7.6}, "of_the_methods_but_Hartree–Fock": {"spread_in_%_of_r²SCAN's_distance": 0.3, "against_ZBL": "all stop the atoms farther apart"}}, {"energy_eV": 3000, "distance_Å": {"r²SCAN": 0.407, "LDA": 0.4063, "PBE0": 0.4069, "ωB97M-V": 0.407, "Hartree–Fock": 0.4075, "MP2": 0.4071, "CCSD(T)": 0.4072, "ZBL": 0.4072, "Kr–C": 0.4059, "Molière": 0.4269}, "formulas'_errors_in_%_of_r²SCAN's_distance": {"ZBL": 0.1, "Kr–C": -0.3, "Molière": 4.9}, "of_the_methods_but_Hartree–Fock": {"spread_in_%_of_r²SCAN's_distance": 0.2, "against_ZBL": "they disagree on the sign"}}]}, "momentum_transfer_cross_section": {"about": "The classical scattering integral of 1 − cos θ over the impact area, at that energy in the centre-of-mass frame, by our own quadrature. A calculated curve counts only where it's positive, so the pair's attraction is left out. The nuclear stopping is the energy that the moving atom loses to one at rest, integrated over the impact area, and so is that area times half its loss in a head-on collision. It's for the elements' mean masses, and leaves out electronic stopping.", "values": [{"energy_eV": 100, "area_Å²": {"r²SCAN": 3.62, "LDA": 3.57, "PBE0": 3.62, "ωB97M-V": 3.63, "MP2": 3.59, "CCSD(T)": 3.63, "ZBL": 4.46, "Kr–C": 4.32, "Molière": 4.87}, "formulas'_errors_in_%_of_r²SCAN's_area": {"ZBL": 23.1, "Kr–C": 19.3, "Molière": 34.4}, "nuclear_stopping": {"Ti on Rh": {"energy_in_the_laboratory_eV": 147, "eV_Å²": {"r²SCAN": 230.0, "ZBL": 283.0}}, "Rh on Ti": {"energy_in_the_laboratory_eV": 315, "eV_Å²": {"r²SCAN": 495.0, "ZBL": 609.0}}}}, {"energy_eV": 300, "area_Å²": {"r²SCAN": 2.36, "LDA": 2.34, "PBE0": 2.36, "ωB97M-V": 2.36, "MP2": 2.36, "CCSD(T)": 2.37, "ZBL": 2.65, "Kr–C": 2.6, "Molière": 3.04}, "formulas'_errors_in_%_of_r²SCAN's_area": {"ZBL": 12.2, "Kr–C": 10.2, "Molière": 28.7}, "nuclear_stopping": {"Ti on Rh": {"energy_in_the_laboratory_eV": 440, "eV_Å²": {"r²SCAN": 450.0, "ZBL": 505.0}}, "Rh on Ti": {"energy_in_the_laboratory_eV": 945, "eV_Å²": {"r²SCAN": 967.0, "ZBL": 1080.0}}}}, {"energy_eV": 1000, "area_Å²": {"r²SCAN": 1.35, "LDA": 1.34, "PBE0": 1.35, "ωB97M-V": 1.35, "MP2": 1.35, "CCSD(T)": 1.35, "ZBL": 1.37, "Kr–C": 1.36, "Molière": 1.61}, "formulas'_errors_in_%_of_r²SCAN's_area": {"ZBL": 2.0, "Kr–C": 0.8, "Molière": 19.5}, "nuclear_stopping": {"Ti on Rh": {"energy_in_the_laboratory_eV": 1465, "eV_Å²": {"r²SCAN": 856.0, "ZBL": 873.0}}, "Rh on Ti": {"energy_in_the_laboratory_eV": 3150, "eV_Å²": {"r²SCAN": 1840.0, "ZBL": 1880.0}}}}, {"energy_eV": 3000, "area_Å²": {"r²SCAN": 0.692, "LDA": 0.69, "PBE0": 0.692, "ωB97M-V": 0.693, "MP2": 0.693, "CCSD(T)": 0.693, "ZBL": 0.687, "Kr–C": 0.682, "Molière": 0.782}, "formulas'_errors_in_%_of_r²SCAN's_area": {"ZBL": -0.8, "Kr–C": -1.5, "Molière": 13.0}, "nuclear_stopping": {"Ti on Rh": {"energy_in_the_laboratory_eV": 4395, "eV_Å²": {"r²SCAN": 1320.0, "ZBL": 1310.0}}, "Rh on Ti": {"energy_in_the_laboratory_eV": 9449, "eV_Å²": {"r²SCAN": 2840.0, "ZBL": 2810.0}}}}]}, "electronic_states": {"about": "In r²SCAN. The screening is the energy as a share of the bare nuclei's repulsion. The spin is the excess of electrons with one spin over those with the other, or 2S. Where S² is well over S(S + 1), the determinant mixes several spin states, and its spin needn't be the true ground state's. Other methods' spins are given where their lowest configuration's differs. A dipole is positive if the second atom's end is. The next configuration's energy is over the lowest's, and is given only where one that was run lies within 1 eV. It has to differ in its numbers of σ, π, δ or φ electrons, or of doubly filled orbitals.", "values": [{"distance_Å": 0.25, "screening": 0.178, "electrons": "27 σ, 28 π, 12 δ", "spin": 1, "S²": 0.76, "highest_filled_level_eV": -4.18, "dipole_D": 0.98, "starts_tried": 5}, {"distance_Å": 0.3, "screening": 0.142, "electrons": "27 σ, 28 π, 12 δ", "spin": 1, "S²": 0.75, "highest_filled_level_eV": -6.78, "dipole_D": 0.62, "next_configuration_eV": 0.75, "starts_tried": 7}, {"distance_Å": 0.35, "screening": 0.111, "electrons": "27 σ, 28 π, 12 δ", "spin": 1, "S²": 0.75, "highest_filled_level_eV": -6.24, "dipole_D": -0.63, "starts_tried": 9}, {"distance_Å": 0.4, "screening": 0.0883, "electrons": "28 σ, 28 π, 11 δ", "spin": 1, "S²": 0.76, "highest_filled_level_eV": -5.3, "dipole_D": -2.65, "next_configuration_eV": 0.25, "starts_tried": 16}, {"distance_Å": 0.45, "screening": 0.0715, "electrons": "28 σ, 28 π, 11 δ", "spin": 1, "S²": 0.76, "highest_filled_level_eV": -2.68, "dipole_D": -4.38, "spin_in_other_methods": {"Hartree–Fock": 3}, "starts_tried": 18}, {"distance_Å": 0.5, "screening": 0.0585, "electrons": "28 σ, 29 π, 10 δ", "spin": 3, "S²": 3.76, "highest_filled_level_eV": -2.69, "dipole_D": -3.26, "next_configuration_eV": 0.15, "starts_tried": 21}, {"distance_Å": 0.6, "screening": 0.0401, "electrons": "29 σ, 29 π, 9 δ", "spin": 3, "S²": 3.76, "highest_filled_level_eV": -3.1, "dipole_D": -3.08, "next_configuration_eV": 0.67, "starts_tried": 25}, {"distance_Å": 0.7, "screening": 0.0261, "electrons": "30 σ, 29 π, 8 δ", "spin": 1, "S²": 0.77, "highest_filled_level_eV": -2.81, "dipole_D": -2.4, "next_configuration_eV": 0.89, "starts_tried": 15}, {"distance_Å": 0.8, "screening": 0.0168, "electrons": "30 σ, 29 π, 8 δ", "spin": 1, "S²": 0.77, "highest_filled_level_eV": -2.83, "dipole_D": -2.36, "next_configuration_eV": 0.8, "starts_tried": 14}, {"distance_Å": 0.9, "screening": 0.0109, "electrons": "30 σ, 29 π, 8 δ", "spin": 1, "S²": 0.77, "highest_filled_level_eV": -2.99, "dipole_D": -2.82, "next_configuration_eV": 0.76, "starts_tried": 14}, {"distance_Å": 1.0, "screening": 0.00712, "electrons": "30 σ, 29 π, 8 δ", "spin": 1, "S²": 0.77, "highest_filled_level_eV": -3.13, "dipole_D": -3.22, "next_configuration_eV": 0.64, "starts_tried": 14}, {"distance_Å": 1.1, "screening": 0.00458, "electrons": "30 σ, 29 π, 8 δ", "spin": 1, "S²": 0.78, "highest_filled_level_eV": -3.19, "dipole_D": -3.27, "next_configuration_eV": 0.43, "starts_tried": 14}, {"distance_Å": 1.2, "screening": 0.00283, "electrons": "30 σ, 29 π, 8 δ", "spin": 1, "S²": 0.79, "highest_filled_level_eV": -3.18, "dipole_D": -2.98, "next_configuration_eV": 0.17, "starts_tried": 39}, {"distance_Å": 1.3, "screening": 0.00161, "electrons": "31 σ, 28 π, 8 δ", "spin": 1, "S²": 0.76, "highest_filled_level_eV": -3.1, "dipole_D": -1.45, "next_configuration_eV": 0.14, "starts_tried": 41}, {"distance_Å": 1.4, "screening": 0.000768, "electrons": "31 σ, 28 π, 8 δ", "spin": 1, "S²": 0.76, "highest_filled_level_eV": -3.02, "dipole_D": -1.82, "next_configuration_eV": 0.18, "starts_tried": 41}, {"distance_Å": 1.5, "screening": 0.000206, "electrons": "30 σ, 28 π, 9 δ", "spin": 1, "S²": 0.76, "highest_filled_level_eV": -2.94, "dipole_D": -1.94, "next_configuration_eV": 0.31, "starts_tried": 43}, {"distance_Å": 1.6, "screening": -0.00016, "electrons": "30 σ, 28 π, 9 δ", "spin": 1, "S²": 0.88, "highest_filled_level_eV": -2.62, "dipole_D": -1.88, "starts_tried": 41}, {"distance_Å": 1.8, "screening": -0.000525, "electrons": "30 σ, 28 π, 9 δ", "spin": 1, "S²": 0.84, "highest_filled_level_eV": -3.13, "dipole_D": -1.78, "starts_tried": 34}]}, "convergence_with_the_basis": [{"distance_Å": 0.4, "r²SCAN_eV": {"double_zeta": 3179.1, "triple_zeta": 3146.7, "quadruple_zeta": 3142.9}, "triple_over_quadruple_in_%": 0.1}, {"distance_Å": 0.8, "r²SCAN_eV": {"double_zeta": 305.8, "triple_zeta": 298.5, "quadruple_zeta": 297.4}, "triple_over_quadruple_in_%": 0.4}, {"distance_Å": 1.2, "r²SCAN_eV": {"double_zeta": 34.74, "triple_zeta": 33.6, "quadruple_zeta": 33.42}, "triple_over_quadruple_in_%": 0.5}, {"distance_Å": 1.5, "r²SCAN_eV": {"double_zeta": 2.107, "triple_zeta": 1.961, "quadruple_zeta": 1.959}, "triple_over_quadruple_in_%": 0.1}], "against_VASP": {"about": "How close VASP's PAW files can come. These are other runs than those above: r²SCAN without spin and with Fermi smearing of 0.3 eV, for the pair and its atoms, so that both codes treat spin and occupations alike. The values are free energies. VASP had its PBE-made files, a cubic box of 11 Å and the stated cutoff. Its error is against PySCF with all electrons, and includes those of its frozen cores, its overlapping spheres, its cutoff and its box, and that of PySCF's basis. The box's reached 3.5% in tests with Cs, at 3 eV. VASP's error is given as a percentage only where the all-electron repulsion is over 3 eV. A null is a run that didn't converge or finish, as VASP's may not where its spheres overlap far.", "values": [{"distance_Å": 0.9, "all_electrons_eV": 171.0, "VASP_eV": {"Ti and Rh at 400 eV": 54.88, "Ti_pv and Rh_pv at 400 eV": 198.2, "Ti_sv_GW and Rh_sv_GW at 900 eV": 214.6}, "error_in_%": {"Ti and Rh at 400 eV": -67.9, "Ti_pv and Rh_pv at 400 eV": 15.9, "Ti_sv_GW and Rh_sv_GW at 900 eV": 25.5}}, {"distance_Å": 1.0, "all_electrons_eV": 99.93, "VASP_eV": {"Ti and Rh at 400 eV": 31.19, "Ti_pv and Rh_pv at 400 eV": 119.7, "Ti_sv_GW and Rh_sv_GW at 900 eV": 120.4}, "error_in_%": {"Ti and Rh at 400 eV": -68.8, "Ti_pv and Rh_pv at 400 eV": 19.8, "Ti_sv_GW and Rh_sv_GW at 900 eV": 20.5}}, {"distance_Å": 1.1, "all_electrons_eV": 57.76, "VASP_eV": {"Ti and Rh at 400 eV": 16.23, "Ti_pv and Rh_pv at 400 eV": 69.37, "Ti_sv_GW and Rh_sv_GW at 900 eV": 66.05}, "error_in_%": {"Ti and Rh at 400 eV": -71.9, "Ti_pv and Rh_pv at 400 eV": 20.1, "Ti_sv_GW and Rh_sv_GW at 900 eV": 14.3}}, {"distance_Å": 1.2, "all_electrons_eV": 31.89, "VASP_eV": {"Ti and Rh at 400 eV": 7.596, "Ti_pv and Rh_pv at 400 eV": 38.65, "Ti_sv_GW and Rh_sv_GW at 900 eV": 35.26}, "error_in_%": {"Ti and Rh at 400 eV": -76.2, "Ti_pv and Rh_pv at 400 eV": 21.2, "Ti_sv_GW and Rh_sv_GW at 900 eV": 10.6}}, {"distance_Å": 1.3, "all_electrons_eV": 15.88, "VASP_eV": {"Ti and Rh at 400 eV": 2.938, "Ti_pv and Rh_pv at 400 eV": 20.41, "Ti_sv_GW and Rh_sv_GW at 900 eV": 17.25}, "error_in_%": {"Ti and Rh at 400 eV": -81.5, "Ti_pv and Rh_pv at 400 eV": 28.5, "Ti_sv_GW and Rh_sv_GW at 900 eV": 8.6}}, {"distance_Å": 1.4, "all_electrons_eV": 6.121, "VASP_eV": {"Ti and Rh at 400 eV": 0.105, "Ti_pv and Rh_pv at 400 eV": 9.443, "Ti_sv_GW and Rh_sv_GW at 900 eV": 6.596}, "error_in_%": {"Ti and Rh at 400 eV": -98.3, "Ti_pv and Rh_pv at 400 eV": 54.3, "Ti_sv_GW and Rh_sv_GW at 900 eV": 7.8}}, {"distance_Å": 1.5, "all_electrons_eV": 0.333, "VASP_eV": {"Ti and Rh at 400 eV": -2.028, "Ti_pv and Rh_pv at 400 eV": 2.772, "Ti_sv_GW and Rh_sv_GW at 900 eV": 0.456}}, {"distance_Å": 1.6, "all_electrons_eV": -2.955, "VASP_eV": {"Ti and Rh at 400 eV": -3.724, "Ti_pv and Rh_pv at 400 eV": -1.256, "Ti_sv_GW and Rh_sv_GW at 900 eV": -2.932}}, {"distance_Å": 1.8, "all_electrons_eV": -5.502, "VASP_eV": {"Ti and Rh at 400 eV": -5.688, "Ti_pv and Rh_pv at 400 eV": -4.86, "Ti_sv_GW and Rh_sv_GW at 900 eV": -5.495}}, {"distance_Å": 2.0, "all_electrons_eV": -5.644, "VASP_eV": {"Ti and Rh at 400 eV": -5.796, "Ti_pv and Rh_pv at 400 eV": -5.465, "Ti_sv_GW and Rh_sv_GW at 900 eV": -5.638}}, {"distance_Å": 2.2, "all_electrons_eV": -4.96, "VASP_eV": {"Ti and Rh at 400 eV": -5.053, "Ti_pv and Rh_pv at 400 eV": -4.906, "Ti_sv_GW and Rh_sv_GW at 900 eV": -4.953}}]}, "notes_on_the_results": {"doubts": ["At 1.4, 1.6, 1.8 Å a coupled-cluster amplitude is over 0.25, so one determinant describes the pair poorly, and MP2 and CCSD(T) are less sure there.", "At 1.3, 1.4, 1.5, 1.6 Å MP2 is over 1.5 eV and over 10% from CCSD(T), so its second order isn't enough there."]}, "run_times": ["a free atom's levels in PySCF, in r²SCAN and then Hartree–Fock, to choose its frozen core, 2 runs (1 atoms): 5 to 23 s each on 16 vCPUs (AMD EPYC).", "all-electron runs of a free atom in PySCF: a search of its configurations in r²SCAN, and then LDA, PBE0, ωB97M-V, Hartree–Fock, MP2 and CCSD(T), 2 runs (1 atoms): 135 to 159 s each on 16 vCPUs (AMD EPYC, Intel Xeon).", "all-electron runs of the pair at each distance in PySCF: a search of its configurations in r²SCAN, and then LDA, PBE0, ωB97M-V, Hartree–Fock, MP2 and CCSD(T) (2 atoms): 9,604 s on 32 vCPUs (AMD EPYC).", "a search of the pair's configurations, in all-electron Hartree–Fock in PySCF (2 atoms): 2,239 s on 16 vCPUs (AMD EPYC).", "all-electron runs of a free atom in PySCF, from each high-spin filling of its s and d orbitals: r²SCAN, LDA, PBE0, ωB97M-V, Hartree–Fock, MP2 and CCSD(T), 2 runs (1 atoms): 83 to 159 s each on 16 vCPUs (AMD EPYC, Intel Xeon).", "all-electron r²SCAN single points without spin in PySCF, of the pair and its atoms (2 atoms): 191 s on 16 vCPUs (AMD EPYC)."]}